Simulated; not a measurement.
{"formula": "LaMg2In2", "space_group": "P4/nmm", "property": "electric field gradients and quadrupole couplings", "method": {"name": "r²SCAN", "program": "dft", "known_error": "In our tests on 74 crystals, 83 quadrupole couplings of various elements lay typically 10% from the measured ones, and within 25% four times in five, though small ones can be far off."}, "notes": ["Spin–orbit coupling is left out, which can move the gradients at and beside In. In our tests it moved some heavy elements' by next to nothing, and Bi's in Bi₂Se₃ by over half."], "caution": "Some of these results are doubtful; see the notes after them.", "structure": {"origin_choice": 2, "cell": {"a": 4.652, "c": 12.195}, "sites": [["La", "2c", 0.25, 0.25, 0.254], ["Mg", "2a", 0.75, 0.25, 0], ["Mg", "2c", 0.25, 0.25, 0.6378], ["In", "2b", 0.75, 0.25, 0.5], ["In", "2c", 0.25, 0.25, 0.859]], "relaxed_in": "r²SCAN", "starting_structure": "a calculated one from the Alexandria database"}, "values": {"sites": null}, "ground_state": {"method": "r²SCAN", "program": "dft", "energy_above_hull_meV_per_atom": 39, "magnetic_order": "none"}, "notes_on_the_results": {"notes": ["The gradients are for atoms at rest. Vzz is the tensor's principal value of largest size, in 10²¹ V/m², and η its asymmetry. C_Q is the size of eQVzz/h, for ¹¹⁵In, which has spin 9/2 and Q = +772 mb (Stone, IAEA, INDC(NDS)-0833, 2021). A site's number counts its element's sites in the structure's order. None is given as a value, since a gradient at In didn't settle.", "At In1, Vzz = −13.5 along c and η = 0, so ¹¹⁵In has C_Q = 251 MHz and its highest NQR line at 41.9 MHz.", "The gradient at In2 didn't settle, since its Vzz of about +0.16 changes by 0.08 on a coarser mesh of k-points.", "By Löwdin's projections, In1's p orbital along the axis of Vzz holds 1.13 electrons, and the two across it 0.80 each on average. These counts move charge from anions to cations, so they compare only between sites with like neighbours, and to about 0.03 electron. In our tests such counts followed large changes of a gradient, but not always those of about 10%.", "Vzz at other sites: La +5.77, Mg1 −0.25, Mg2 −0.36.", "At another element's site that isn't called unsure, a coarser mesh of k-points may change the gradient by up to a quarter, or by 0.04 × 10²¹ V/m² where it is small.", "The remaining notes are on the crystal's structure and ground state.", "The crystal lies 39 meV per atom above another structure of this formula, one from OQMD in space group I4/mmm."]}, "run_times": {"this_property": ["r²SCAN single point with electric field gradients, 2 runs (10 atoms): 9 s (1,568 k-points) and 14 s (726 k-points) on 16 vCPUs.", "r²SCAN single point (10 atoms, 324 k-points): 37 s on 4 vCPUs (Intel Xeon).", "Together these used 8.6 vCPU-minutes."]}}